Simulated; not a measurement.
{"formula": "K2Ce2MgSe6", "space_group": "C2/m", "property": "Bader charges", "method": {"name": "r²SCAN+rVV10, with Bader's analysis of the density", "program": "our DFT code", "known_error": "In our tests on over 100 crystals, our DFT code's and VASP's mean charges of an element differed by 0.01 e in the median, and by about 0.3 e at most, in perchlorates, where our DFT code's match a calculation with all the electrons."}, "notes": ["A Bader charge is not an oxidation state: in a salt it's usually smaller, and in an alloy it also counts how the atoms share the space.", "Our own script averages the atoms' charges, and gives any maximum of the density on a bond between two like atoms of a non-metal or metalloid to those atoms.", "The remaining notes are on the crystal's structure and ground state.", "r²SCAN leaves the 4f electron of trivalent Ce at the Fermi level, which can make an insulator a metal. A partly filled 4f shell has several states in r²SCAN, and a calculation can end in one that is up to 0.1 eV per atom above the lowest.", "The gap in r²SCAN+rVV10 is typically 20 to 30% too narrow, by our tests."], "caution": "The crystal's structure or ground state is in some doubt; see the notes after the results.", "values": {"mean_charges_e": {"K": 0.81, "Ce": 1.86, "Mg": 1.69, "Se": -1.17}, "mean_basin_volumes_Å3": {"K": 22.3, "Ce": 19.4, "Mg": 6.5, "Se": 40.0}}, "structure": {"cell": {"a": 7.156, "b": 12.372, "c": 8.01, "beta": 107.19}, "sites": [["K", "4g", 0, 0.1662, 0], ["Ce", "4h", 0, 0.3337, 0.5], ["Mg", "2c", 0, 0, 0.5], ["Se", "4i", 0.2589, 0, 0.3008], ["Se", "8j", 0.2318, 0.1652, 0.7015]], "relaxed_in": "r²SCAN+rVV10", "starting_structure": "a calculated one from the Alexandria database"}, "ground_state": {"method": "r²SCAN+rVV10", "program": "our DFT code", "energy_above_hull_meV_per_atom": 70, "magnetic_order": "none"}, "notes_on_the_results": {"notes": ["The basins leave out 3% of the cell, where the density is under 0.001 electrons per bohr³.", "The remaining notes are on the crystal's structure and ground state.", "Its Ce comes out tetravalent, with no moment, which is doubtful in a compound without N, O, F or Cl: in our tests Ce was trivalent in all 30 such compounds that had a gap and a measured structure, though most of their formulas ask for that. So the real crystal, if it exists, may have moments on Ce, and then a narrower gap or none, whatever the method's usual error."]}, "run_times": {"this_property": ["Our DFT code, r²SCAN+rVV10 single point with Bader charges (11 atoms, 108 k-points): 49 s on 16 vCPUs (Intel Xeon)."]}}